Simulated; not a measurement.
{"formula": "LaAuSi2", "space_group": "Cmcm", "property": "relaxed structure and formation energy", "method": {"name": "r²SCAN", "program": "our DFT code", "known_error": "On alloys and other crystals with few anions or none in our tests, it missed measured formation enthalpies by 0.05 eV per atom and volumes by 1.5% on average. Its competing phases and elements may have used any of our builds. Put on one zero, their energies agreed within 0.13 meV per atom in nine of ten, but about one magnetic run in fifty ended in another state."}, "notes": ["A learned potential took the relaxation's first steps, and DFT finished it. No distortion of lower symmetry was looked for, except any that an order of spins or orbitals brings, so the crystal may be unstable against one.", "The values with spin–orbit coupling rest on a further run, with no atom moved. All the others leave it out. In our tests on six compounds, our DFT code and VASP differed by 0.01 eV per atom on average in the coupling's effect on the formation energy.", "The hull is built from a list of measured and predicted phases of these elements, in the same method. Most of those were relaxed by a learned potential and then loosely by DFT, which in a few left the potential's cell as it was.", "In our tests the cohesive energies of 22 transition metals missed by 0.4 eV per atom on average, and a compound carries its elements' errors in proportion.", "The states at the Fermi level are averaged over about 0.1 eV.", "A label such as Si1 counts that element's sites, in the structure's order.", "The formation energy is relative to double hcp La, fcc Au and diamond Si.", "Our list of phases has no other structure of this formula, so none was compared."], "values": {"formation_energy_eV_per_atom": -0.697, "energy_above_hull_meV_per_atom": 45, "cohesive_energy_eV_per_atom": 4.87, "band_gap_eV": 0.0, "states_at_fermi_level_per_eV_per_atom": 0.31, "unenhanced_sommerfeld_coefficient_mJ_per_K2_per_mol_of_atoms": 0.73, "density_g_per_cm3": 7.97, "volume_Å3_per_atom": 20.42, "magnetic_order": "none", "formation_energy_with_spin_orbit_eV_per_atom": -0.709, "band_gap_with_spin_orbit_eV": 0.0, "states_at_fermi_level_with_spin_orbit_per_eV_per_atom": 0.31, "dimensions_of_bonding": 3, "is_polar": false, "nearest_neighbours_Å": {"Si–Si": 2.36, "Au–Si": 2.55, "La–Si": 3.17}, "neighbours": {"La": "10 Si (2 at 3.17, 4 at 3.29 and 4 at 3.31 Å) and 4 Au (2 at 3.30 and 2 at 3.45 Å) [1 more Si at 3.95 Å]", "Au": "4 Si (2 at 2.55 and 2 at 2.60 Å), 4 Au at 3.09 Å and 4 La (2 at 3.30 and 2 at 3.45 Å)", "Si1": "1 Si at 2.36 Å, 4 Au (2 at 2.55 and 2 at 2.60 Å) and 4 La at 3.31 Å [1 more La at 3.95 Å]", "Si2": "3 Si (1 at 2.36 and 2 at 2.44 Å) and 6 La (2 at 3.17 and 4 at 3.29 Å)"}, "lowest_mixture_of_other_formulas": [{"formula": "La2AuSi3", "space_group": "Fmmm", "share_of_atoms": 0.5, "formation_energy_eV_per_atom": -0.906, "structure_is_from": "Alexandria"}, {"formula": "LaAu2Si2", "space_group": "I4/mmm", "share_of_atoms": 0.417, "formation_energy_eV_per_atom": -0.693, "structure_is_from": "the Materials Project"}, {"formula": "Si", "share_of_atoms": 0.083}], "energy_above_that_mixture_meV_per_atom": 45}, "structure": {"cell": {"a": 4.4, "b": 17.185, "c": 4.32}, "sites": [["La", "4c", 0, 0.0998, 0.25], ["Au", "4c", 0, 0.7547, 0.25], ["Si", "4c", 0, 0.3295, 0.25], ["Si", "4c", 0, 0.4667, 0.25]], "relaxed_in": "r²SCAN", "before_relaxation": {"source": "a guess, made by putting other elements into another crystal's structure, and relaxing or resizing it with learned potentials", "space_group": "Cmcm", "cell": {"a": 4.361, "b": 17.36, "c": 4.292}, "sites": [["La", "4c", 0, 0.0987, 0.25], ["Au", "4c", 0, 0.7537, 0.25], ["Si", "4c", 0, 0.3306, 0.25], ["Si", "4c", 0, 0.4662, 0.25]]}}, "notes_on_the_results": {"notes": ["The relaxed crystal is itself among the listed phases, one built by analogy with a form of LaAgSi₂.", "No lower state came from starting with parallel or opposed spins."]}, "run_times": {"relaxation_and_ground_state": ["The learned potential PET-MAD, first guess at the structure, which DFT may not use (8 atoms): 11 s on 4 vCPUs (AMD EPYC).", "Our DFT code, r²SCAN single point, 9 runs (8 atoms): from 9 s (196 k-points, light settings) to 24 s (196 k-points, spin-polarised, light settings) on 4 vCPUs (AMD EPYC), summing to 2.3 min.", "Our DFT code, r²SCAN single point, 4 runs (16 atoms, spin-polarised, light settings): from 10 s (98 k-points) to 21 s (120 k-points) on 16 vCPUs (AMD EPYC), summing to 65 s.", "Our DFT code, r²SCAN relaxation, 2 runs (8 atoms): 10 s (280 k-points, 6 steps) and 11 s (512 k-points, 5 steps) on 16 vCPUs (AMD EPYC).", "Our DFT code, r²SCAN single point with band energies (8 atoms, 270 k-points, bands at 238 k-points): 11 s on 16 vCPUs (AMD EPYC).", "Our DFT code, r²SCAN single point with density of states (8 atoms, 189 k-points, 1,512-point k-mesh for the density of states): 11 s on 16 vCPUs (AMD EPYC).", "Our DFT code, r²SCAN+SOC single point with density of states (8 atoms, 189 k-points, 1,512-point k-mesh for the density of states): 19 s on 16 vCPUs (AMD EPYC).", "Together these used 44 vCPU-minutes."]}}